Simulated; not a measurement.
{"formula": "IrAl3", "space_group": "Cmcm", "property": "Mössbauer parameters", "of": {"nucleus": "193Ir"}, "method": {"name": "r²SCAN", "program": "dft", "known_error": "These runs use's own PAW data, which differ from the ground state's."}, "notes": ["Spin–orbit coupling is left out, which can move the gradients at and beside Ir. In our tests it moved some heavy elements' by next to nothing, and Bi's in Bi₂Se₃ by over half.", "Where the asymmetry is near 1, the signs and Vzz's axis say little."], "caution": "The crystal's structure or ground state is in some doubt; see the notes after the results.", "values": {"sites": {"Ir": {"isomer_shift_mm_per_s": -0.06, "quadrupole_splitting_mm_per_s": 2.88, "Vzz_1e21_V_per_m2": 16.3, "asymmetry": 0.97, "Vzz_axis": "along a"}}}, "structure": {"cell": {"a": 2.99, "b": 9.481, "c": 8.42}, "sites": [["Ir", "4c", 0, 0.2398, 0.25], ["Al", "4c", 0, 0.9621, 0.25], ["Al", "8f", 0, 0.3654, 0.5323]], "relaxed_in": "r²SCAN", "starting_structure": "a calculated one from the Alexandria database"}, "ground_state": {"method": "r²SCAN", "program": "dft", "energy_above_hull_meV_per_atom": 69, "magnetic_order": "none"}, "notes_on_the_results": {"notes": ["The parameters are for atoms at rest. Velocities are for the γ ray of 73 keV. The splitting has the sign of eQVzz, for the ground level's tabulated quadrupole moment Q of +751 mb (Stone, IAEA, INDC(NDS)-0833, 2021).", "By Löwdin's projections in the DFT code, Ir's d orbitals hold 8.19 electrons, and dxy + dx²−y² − (dxz + dyz)/2 − dz² is +0.05, with z along the axis of Vzz. These counts move charge from anions to cations, so they compare only between sites with like neighbours, and to about 0.03 electron. A positive imbalance makes Vzz more positive, but uneven p orbitals, which aren't counted, often outweigh it.", "The isomer shift is against Ir metal, from the density at the nucleus by a straight line that is fitted to the measured shifts of 7 sites. So few sites make the known error itself unsure, and five of them are complex ions, which we calculated in salts of our own choice.", "The remaining notes are on the crystal's structure and ground state.", "The crystal lies 69 meV per atom above another structure of this formula, one from the Materials Project in space group P6_3/mmc."]}, "run_times": {"this_property": ["r²SCAN single point with electric field gradients (8 atoms, 3,402 k-points): 37 s on 4 vCPUs (Intel Xeon).", "r²SCAN single point with electric field gradients on a coarser k-mesh as a check (8 atoms, 1,470 k-points): 12 s on 4 vCPUs (Intel Xeon).", "r²SCAN single point (8 atoms, 800 k-points): 26 s on 4 vCPUs (Intel Xeon).", "Together these used 5.0 vCPU-minutes."]}}